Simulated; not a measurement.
{"formula": "NaAgGaCl5", "space_group": "C2/c", "property": "refractive index and optical absorption", "method": {"name": "r²SCAN+rVV10 by independent particles, moved to HSE06's gap, without excitons, local fields, phonons or spin–orbit coupling", "program": "dft", "known_error": "In our tests on 54 crystals with direct gaps over 1.2 eV, it missed the refractive index measured below the gap by 3% on average, while Abbe numbers were about a quarter too high, and absorption near the edge was often only half the measured."}, "notes": ["The onsets rest on HSE06's gap, which is too narrow in such halides, and leave out excitons, which lower a real edge and so take back part of that error. In our tests on five, that gap lay from 1.5 eV under the measured edge of absorption to 0.3 above it.", "The remaining notes are on the crystal's structure and ground state.", "r²SCAN+rVV10 puts Cu's and Ag's filled d levels too high, so such a compound's gap is typically 1 to 2 eV too narrow, and can close."], "caution": "Some of these results are doubtful; see the notes after them.", "values": {"refractive_index_at_long_wavelengths": 1.71, "electronic_permittivity": 2.93, "refractive_index_at_589_nm": 1.74, "refractive_index_at_589_nm_by_polarisation": {"along c": 1.71, "perpendicular to the bc plane": 1.73, "along b": 1.77}, "birefringence_at_long_wavelengths": 0.056, "birefringence_at_589_nm": 0.061, "abbe_number": 39, "onset_of_direct_absorption_at_1_per_μm_eV": 4.74, "onset_above_band_gap_eV": 0.14, "onset_of_direct_absorption_at_10_per_μm_eV": 5.53, "direct_absorption_at_589_nm_per_μm": 0, "efficiency_of_an_ideal_solar_cell_0.5_μm_thick_by_direct_absorption_percent": 0.0}, "structure": {"cell": {"a": 9.306, "b": 10.641, "c": 9.341, "beta": 115.98}, "sites": [["Na", "4a", 0, 0, 0], ["Ag", "4e", 0, 0.3359, 0.25], ["Ga", "4e", 0, 0.6598, 0.25], ["Cl", "4e", 0, 0.1086, 0.25], ["Cl", "8f", 0.1309, 0.2263, 0.6547], ["Cl", "8f", 0.1614, 0.4694, 0.9357]], "relaxed_in": "r²SCAN+rVV10", "starting_structure": "a calculated one from the Alexandria database"}, "ground_state": {"method": "r²SCAN+rVV10", "program": "dft", "energy_above_hull_meV_per_atom": 67, "magnetic_order": "none"}, "notes_on_the_results": {"notes": ["Every transition is moved up by 1.02 eV, which makes the least direct gap 4.60 eV, as in HSE06. That is also its band gap.", "The transition across r²SCAN+rVV10's least direct gap, at Γ, is weak: its Kane energy 2|p|²/m is 0.61 eV, as a mean over polarisations. The first transition at that point whose mean Kane energy is 1 eV or more lies 1.30 eV higher.", "Some polarisation reaches 1 per μm at 4.63 eV, and at 5.08 eV all of them do, a spread of 0.45 eV. The first polarisation lies at 56° from c and the last at 31° from a, 88° apart.", "Up to 12 eV, the mean ε₂, smoothed by 0.1 eV, has peaks of 0.98 at 5.6 eV, 1.3 at 6.6 eV, 3.3 at 8.7 eV and 4.3 at 9.5 eV.", "Spin–orbit coupling, which is left out, narrows the band gap by 0.07 eV, and may move the onsets by as much."]}, "run_times": {"this_property": ["HSE06 single point with band energies (16 atoms, 18 k-points, bands at 5 k-points): 26 s on 16 vCPUs (Intel Xeon).", "r²SCAN+rVV10 single point with independent-particle optics (16 atoms, 45 k-points, 152 bands, k·p interpolation between the k-points): 2.8 min on 4 vCPUs (Intel Xeon).", "r²SCAN+rVV10 single point with independent-particle optics (16 atoms, 45 k-points, 1 k-point for the optics, 38 empty bands): 87 s on 4 vCPUs (Intel Xeon).", "Together these used 24 vCPU-minutes."]}}